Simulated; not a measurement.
{"formula": "EuAt2", "space_group": "P-3m1", "property": "band gap", "method": {"name": "HSE06, without phonons or spin–orbit coupling, but for the values that name the coupling", "program": "dft", "known_error": "In our tests on three rock-salt chalcogenides of divalent europium, HSE06's gap was 1 to 1.5 eV narrower than the measured one, and we have no test on its other compounds."}, "notes": ["Whether the gap is direct is judged in the zone of the magnetic cell, which is twice as large as the crystal's primitive cell and folds its bands.", "That is with the moments along c, and is only an estimate, since a magnet's band edges may be other states in the two methods.", "The remaining notes are on the crystal's structure and ground state.", "Nearly all the compounds of At from which the hull is built are copies of like elements' compounds, so a missing competing phase is likelier than usual.", "r²SCAN puts Eu's filled 4f levels too high, which narrows the gap of a compound of divalent Eu or closes it, and its volume can be 5% too small. Spin–orbit coupling, left out unless a result names it, is strong in At. In our r²SCAN tests it raised four astatides' formation energies by 0.2 eV per At atom, lowered KAtF₄'s by as much, and narrowed the astatides' gaps by up to 0.9 eV.", "r²SCAN+rVV10 can choose the wrong magnetic order, or give one to a crystal that really has none."], "caution": "The crystal's structure or ground state is in some doubt; see the notes after the results.", "values": {"band_gap_eV": 2.99, "gap_type": "indirect, but nearly direct", "least_direct_gap_eV": 3.0, "band_gap_with_spin_orbit_eV": 2.74}, "structure": {"cell": {"a": 4.7, "c": 7.25}, "sites": [["Eu", "1a", 0, 0, 0], ["At", "2d", "1/3", "2/3", 0.2664]], "relaxed_in": "r²SCAN+rVV10", "starting_structure": "a guess, made by putting other elements into another crystal's structure, with its cell estimated from like compounds, by learned potentials and a fit to DFT's volumes"}, "ground_state": {"method": "r²SCAN+rVV10", "program": "dft", "energy_above_hull_meV_per_atom": 0, "band_gap_eV": 1.03, "band_gap_with_spin_orbit_eV": 0.78, "magnetic_order": "antiferromagnetic", "kind_of_order_is_decided_in_this_method": false}, "notes_on_the_results": {"notes": ["The gap with spin–orbit coupling is HSE06's, less the 0.25 eV that the coupling takes from the gap in r²SCAN+rVV10 on this structure.", "The coupling changes the ground state's gap by at most a third, and on average narrows its direct gaps by under a third of the least one, so the bands are taken not to be inverted by it.", "The remaining notes are on the crystal's structure and ground state.", "The magnetic order is undecided, since the lowest states are too close to rank with confidence.", "The gap depends on the order: in r²SCAN+rVV10 and on the same k-points, another state, with a net moment of 7.0 μB per formula unit, has a gap that is 0.08 eV narrower."]}, "run_times": {"this_property": ["HSE06 single point with band energies (6 atoms, 36 k-points, bands at 4 k-points, spin-polarised): 37 s on 16 vCPUs (AMD EPYC)."]}}